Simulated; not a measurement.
{"formula": "NiPt8", "space_group": "I4/mmm", "property": "surface energy and work function", "of": {"face": "(1 1 0)", "termination": "3 Pt, with NiPt2 at 1.92 Å beneath it as cut"}, "method": {"name": "r²SCAN on a slab", "program": "dft", "known_error": "In our r²SCAN tests on four faces of Fe and Ni, work functions were 0.25 to 1.0 eV too low, and Fe's mean surface energy matched measurement; other magnets' are untested."}, "notes": ["The slab was started in the crystal's magnetic order, and no other was tried at the face.", "The surface stress is rough: in our test on one face of a metal, it went from 0.8 to 1.9 N/m with the mesh and the thickness.", "The moments are sizes, for each element's outermost atoms, however deep those lie. Each is within a sphere whose radius is about 0.4 of its atom's shortest bond, so a change in that bond at the face changes the value by that alone.", "The cut breaks 52.4 Pt–Pt (2.79 to 2.85 Å) bonds per nm², for the two new faces together.", "The slab is bare and stoichiometric. A learned potential (PET-OMat) chose its cut and starting positions, from which r²SCAN relaxed it. A reconstruction may have been missed, and no other thickness was tried.", "The values leave out spin–orbit coupling.", "The remaining notes are on the crystal's structure and ground state.", "r²SCAN can give a metal moments that are too large, or that the real one lacks, and can choose the wrong order."], "caution": "The crystal's structure or ground state is in some doubt; see the notes after the results.", "values": {"surface_energy_J_per_m2": 1.96, "work_function_eV": 5.62, "tensile_surface_stress_averaged_over_directions_N_per_m": 2.9, "outer_atoms_move_out_from_slab_middle_A": {"Pt": -0.06}, "moment_within_spheres_of_topmost_atoms_μB": {"Ni": 1.25}, "their_moment_within_spheres_in_the_crystal_μB": {"Ni": 1.27}}, "structure": {"cell": {"a": 8.294, "c": 3.903}, "sites": [["Ni", "2a", 0, 0, 0], ["Pt", "8h", 0.3374, 0.3374, 0], ["Pt", "8i", 0.3289, 0, 0]], "relaxed_in": "r²SCAN", "starting_structure": "a calculated one from the Open Quantum Materials Database", "slab": {"atoms": 36, "thickness_A": 11.7, "surface_cell": {"a": 6.17, "b": 7.81, "gamma": 108.2}}}, "ground_state": {"method": "r²SCAN", "program": "dft", "energy_above_hull_meV_per_atom": 0, "magnetic_order": "ferromagnetic", "kind_of_order_is_decided_in_this_method": false}, "notes_on_the_results": {"notes": ["The remaining notes are on the crystal's structure and ground state.", "A distortion to a lower symmetry strains the crystal by up to 0.4%, which is averaged out in the structure that is given.", "Spin–orbit coupling takes the ground state's density of states at the Fermi level from 1.03 to 1.39 per eV per atom. So large a change may come from a sharp peak, and is then unreliable."]}, "run_times": {"this_property": ["The learned potential PET-OMat, first guess at the structure, which DFT may not use (18 atoms): 13 s on 4 vCPUs (Intel Xeon).", "The learned potential PET-OMat, screening and relaxations of candidate slabs, 3 runs (at most 96 atoms): from 35 s (1 face) to 1.9 min (8 faces) on 16 vCPUs (AMD EPYC), summing to 3.2 min.", "r²SCAN relaxation in a fixed cell, 4 runs (spin-polarised, cell with vacuum): from 90 s (36 atoms, 30 k-points, 4 steps) to 18 min (54 atoms, 20 k-points, 8 steps) on 16 vCPUs, summing to 30 min.", "r²SCAN single point, 7 runs (spin-polarised): from 1.7 min (18 atoms, 735 k-points) to 15 min (54 atoms, 42 k-points, cell with vacuum) on 16 vCPUs, summing to 39 min.", "Together these used 19 vCPU-hours.", "These runs were for 4 cuts of its faces together."]}}